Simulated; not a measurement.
{"formula": "LaYScZn", "space_group": "P4mm", "property": "Bader charges", "method": {"name": "r²SCAN, with Bader's analysis of the density", "program": "our DFT code", "known_error": "In our tests on over 100 crystals, our DFT code's and VASP's mean charges of an element differed by 0.01 e in the median, and by about 0.3 e at most, in perchlorates, where our DFT code's match a calculation with all the electrons."}, "notes": ["A Bader charge is not an oxidation state: in a salt it's usually smaller, and in an alloy it also counts how the atoms share the space.", "Our own script averages the atoms' charges, and gives any maximum of the density on a bond between two like atoms of a non-metal or metalloid to those atoms.", "Electrons between the atoms, as in an electride, count as an atom's unless the density has a maximum there."], "caution": "The crystal's structure or ground state is in some doubt; see the notes after the results.", "values": {"mean_charges_e": {"La": -0.15, "Y": 0.94, "Sc": 0.94, "Zn": -1.73}, "mean_basin_volumes_Å3": {"La": 35.9, "Y": 23.0, "Sc": 17.7, "Zn": 29.9}}, "structure": {"cell": {"a": 3.545, "c": 8.474}, "sites": [["La", "1a", 0, 0, 0], ["Y", "1b", 0.5, 0.5, 0.3173], ["Sc", "1b", 0.5, 0.5, 0.7096], ["Zn", "1a", 0, 0, 0.5358]], "relaxed_in": "r²SCAN", "starting_structure": "a calculated one from the Alexandria database"}, "ground_state": {"method": "r²SCAN", "program": "our DFT code", "energy_above_hull_meV_per_atom": 53, "magnetic_order": "antiferromagnetic"}, "notes_on_the_results": {"notes": ["The remaining notes are on the crystal's structure and ground state.", "DFT often gives a metal weak moments that the real one lacks, so this one's may not be real."]}, "run_times": {"this_property": ["Our DFT code, r²SCAN single point with Bader charges, 2 runs (8 atoms, 1,024 k-points, spin-polarised): 93 s to 2.0 min each on 16 vCPUs (AMD EPYC)."]}}